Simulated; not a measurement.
{"material": "I4/mmm WSi₂(101) on P6₃/mmc Zr(0001)", "family": "joints between two conductors", "design": {"substrate": "Zr", "film": "WSi2", "fit": 1}, "method": "One abrupt interface between two stoichiometric slabs in vacuum, at 0 K, with the film strained to the substrate. Indices are on the axes of each space group's standard setting. Each crystal was relaxed beforehand in r²SCAN+rVV10 in VASP. The learned potential PET-MAD ranked its faces and endings, and with D3 chose the arrangement, and but for magnetic metals and some other magnets set the film's thinning and inner displacements and each slab's far face, which DFT holds as they are. r²SCAN+rVV10 in our DFT code (PAW, 480 eV, dipole correction) relaxed up to 6 Å on each side of the interface, and the same atoms of each slab alone, for up to three pairs of endings. The values are those of the pair with the highest work of separation less the cost of its two cuts, which is the potential's less what the bare slabs gain in DFT.", "check_against_measurements": {"summary": "The works were compared with published values for 30 pairs. The 6 pairs of solid elements, whose values rest on estimated surface energies, were 0.27 J/m² off (root mean square), but the 24 of a metal on a carbide, nitride or boride, mostly measured as liquid drops and then raised by 28% (the median by which the solid metals' calculated surface energies exceed their liquids' measured surface tensions), were 1.3 J/m² too high on average, and their differences hardly beat predicting none (1.15 against 1.26 J/m²). The work functions of 41 faces, nearly all of elements, were 0.31 eV off, and 0.11 eV too low on average. Works between other compounds, and the distance, are unchecked. About a fifth of the library was added after this comparison: most of its magnets, ordered alloys and semimetals, every crystal of over 24 atoms, and those with Pr, Nd or a noble gas.", "properties": {"work of separation": {"bar": "missed, with an error in a change of 1.18 J/m², against a bar of 0.45 and 1.44 for predicting no change", "least_change_taken_as_resolved": "1.45 J/m²"}, "contact potential": {"bar": "missed, with an error in a change of 0.41 eV, against a bar of 0.30 and 0.82 for predicting no change", "least_change_taken_as_resolved": "0.45 eV"}}}, "warnings": ["Nothing tests how far the two crystals would react in time, or whether this interface could be grown. Other faces, endings or oxygen contents can give very different values."], "substrate": {"formula": "Zr", "space_group": "P6_3/mmc", "lattice_lengths_A": [3.236, 3.236, 5.14], "face": "(0001)", "cells_in_the_ending": 1, "outer_planes_before_relaxing": "Zr, Zr at 2.6 Å", "bare_work_function_eV": 4.39}, "film": {"formula": "WSi2", "space_group": "I4/mmm", "lattice_lengths_A": [3.204, 3.204, 7.795], "face": "(101)", "cells_in_the_ending": 1, "outer_planes_before_relaxing": "Si, W at 1.0 Å, Si at 2.0 Å, Si at 3.0 Å", "on_the_relaxed_bare_face": "each element's outermost atom lies at a depth of 0.0 Å for Si and 0.9 Å for W", "note": "The lattice lengths are the unstrained crystal's, and the bare levels the strained film's.", "bare_work_function_eV": 5.19}, "fit": "4 cells of WSi₂(101) on 6 of Zr(0001), with [010] along [11-20], in 54.4 Å² and 78 atoms; the film is strained by +1.0% and −0.2% in the plane and +0.0% along its normal", "values": {"work_of_separation_J_per_m2": 4.23, "shortest_distance_across_A": 2.63, "contact_potential_eV": 0.8}, "standard_errors": {}, "definitions": {"work_of_separation_J_per_m2": "The energy to part the interface into two relaxed slabs, with the film still strained.", "shortest_distance_across_A": "The shortest distance between an atom of the substrate and one of the film.", "contact_potential_eV": "The film's work function less the substrate's, on the bare faces that join."}, "search": ["the learned potential PET-MAD, with D3's dispersion, relaxed 32 placings, and has a work of separation of 4.62 J/m² for this one", "Zr ends, before relaxing and in one cell of its face, in Zr, Zr at 2.6 Å", "WSi₂ ends, before relaxing and in one cell of its face, in Si, W at 1.0 Å, Si at 2.0 Å, Si at 3.0 Å"], "other_endings": [], "bonding": "shortest distance across 2.63 Å (Si–Zr, the film's atom first); contacts within 1.17 times their covalent radii and 0.7 Å of both atoms' shortest: Si–Zr 25.7 per nm² at 2.63–3.18 Å, W–Zr 11.0 per nm² at 3.05–3.24 Å", "structure": {"cell_A": [[3.236, 0.0, 0.0], [0.0, 16.816, 0.0], [0.0, 0.0, 35.84]], "symbols": "Zr Zr Zr Zr Zr Zr Zr Zr Zr Zr Zr Zr Zr Zr Zr Zr Zr Zr Zr Zr Zr Zr Zr Zr Zr Zr Zr Zr Zr Zr Si W Si Si W Si Si W Si Si W Si Si W Si Si W Si Si W Si Si W Si Si W Si Si W Si Si W Si Si W Si Si W Si Si W Si Si W Si Si W Si", "substrate_atoms": 30, "positions_from_the_learned_potential_A": [[1.61, 0.93, 6.59], [0.0, 1.87, 9.02], [1.62, 0.93, 11.62], [3.07, 1.98, 14.07], [1.08, 0.95, 16.48], [3.22, 3.74, 6.59], [1.62, 4.67, 9.02], [3.24, 3.74, 11.62], [1.33, 4.72, 14.23], [2.57, 3.62, 16.77], [1.61, 6.54, 6.59], [0.0, 7.47, 9.02], [1.62, 6.54, 11.62], [2.85, 7.45, 14.31], [0.97, 6.42, 16.99], [3.22, 9.34, 6.59], [1.62, 10.27, 9.02], [-0.0, 9.34, 11.62], [1.8, 10.39, 14.07], [0.56, 9.36, 16.49], [1.61, 12.14, 6.59], [0.0, 13.08, 9.02], [1.62, 12.15, 11.62], [0.31, 13.13, 14.22], [2.33, 12.03, 16.77], [3.22, 14.95, 6.59], [1.62, 15.88, 9.02], [3.24, 14.95, 11.62], [2.03, 15.86, 14.31], [0.7, 14.83, 16.99], [2.45, 15.52, 29.25], [2.45, 1.14, 28.33], [0.84, 16.18, 27.43], [2.45, 14.37, 26.44], [2.45, 16.78, 25.41], [0.83, 14.99, 24.45], [0.83, 0.57, 23.46], [2.45, 15.59, 22.5], [2.45, 1.18, 21.46], [0.83, 16.2, 20.5], [0.84, 1.8, 19.52], [2.49, 16.78, 18.57], [2.45, 7.11, 29.25], [2.45, 9.55, 28.33], [0.84, 7.77, 27.43], [2.45, 5.96, 26.44], [2.45, 8.37, 25.41], [0.83, 6.58, 24.45], [0.83, 8.97, 23.46], [2.45, 7.18, 22.5], [2.45, 9.59, 21.46], [0.84, 7.79, 20.5], [0.82, 10.21, 19.52], [2.41, 8.37, 18.58], [0.84, 2.91, 29.25], [0.83, 5.35, 28.33], [2.45, 3.57, 27.43], [0.83, 1.76, 26.44], [0.83, 4.17, 25.41], [2.45, 2.38, 24.45], [2.46, 4.77, 23.48], [0.84, 2.97, 22.49], [0.85, 5.39, 21.52], [2.47, 3.55, 20.54], [2.48, 5.99, 19.61], [0.88, 4.29, 18.79], [0.84, 11.31, 29.25], [0.83, 13.76, 28.33], [2.45, 11.98, 27.43], [0.83, 10.17, 26.44], [0.83, 12.58, 25.41], [2.45, 10.79, 24.45], [2.45, 13.18, 23.48], [0.83, 11.37, 22.49], [0.82, 13.8, 21.52], [2.44, 11.96, 20.54], [2.43, 14.39, 19.61], [0.79, 12.69, 18.79]], "relaxed_positions_A": [[1.61, 0.93, 6.59], [0.0, 1.87, 9.02], [1.62, 0.93, 11.62], [3.13, 2.04, 14.09], [1.34, 0.95, 16.45], [3.22, 3.74, 6.59], [1.62, 4.67, 9.02], [3.24, 3.74, 11.62], [1.31, 4.77, 14.22], [2.58, 3.67, 16.75], [1.61, 6.54, 6.59], [0.0, 7.47, 9.02], [1.62, 6.54, 11.62], [2.87, 7.46, 14.29], [1.04, 6.46, 16.98], [3.22, 9.34, 6.59], [1.62, 10.27, 9.02], [0.0, 9.34, 11.62], [1.75, 10.45, 14.09], [0.31, 9.36, 16.45], [1.61, 12.14, 6.59], [0.0, 13.08, 9.02], [1.62, 12.15, 11.62], [0.33, 13.18, 14.22], [2.32, 12.08, 16.75], [3.22, 14.95, 6.59], [1.62, 15.88, 9.02], [3.24, 14.95, 11.62], [2.02, 15.86, 14.3], [0.62, 14.87, 16.98], [2.45, 15.49, 29.28], [2.45, 1.11, 28.35], [0.83, 16.15, 27.46], [2.45, 14.34, 26.47], [2.45, 16.75, 25.44], [0.83, 14.96, 24.48], [0.83, 0.54, 23.49], [2.45, 15.57, 22.52], [2.45, 1.16, 21.48], [0.83, 16.19, 20.53], [0.83, 1.79, 19.52], [2.49, 16.75, 18.62], [2.45, 7.08, 29.28], [2.45, 9.52, 28.35], [0.83, 7.74, 27.46], [2.45, 5.93, 26.47], [2.45, 8.34, 25.44], [0.83, 6.55, 24.48], [0.83, 8.95, 23.49], [2.45, 7.16, 22.52], [2.45, 9.57, 21.48], [0.83, 7.78, 20.53], [0.83, 10.2, 19.52], [2.41, 8.34, 18.62], [0.83, 2.88, 29.28], [0.83, 5.32, 28.35], [2.45, 3.54, 27.46], [0.83, 1.73, 26.47], [0.83, 4.14, 25.44], [2.45, 2.35, 24.48], [2.45, 4.74, 23.5], [0.84, 2.94, 22.51], [0.84, 5.36, 21.54], [2.46, 3.54, 20.55], [2.47, 5.97, 19.63], [0.88, 4.28, 18.8], [0.83, 11.28, 29.28], [0.83, 13.72, 28.35], [2.45, 11.95, 27.46], [0.83, 10.14, 26.47], [0.83, 12.55, 25.44], [2.45, 10.76, 24.48], [2.45, 13.15, 23.5], [0.82, 11.35, 22.51], [0.82, 13.77, 21.54], [2.43, 11.95, 20.55], [2.42, 14.38, 19.63], [0.78, 12.69, 18.8]], "largest_force_eV_per_A": 0.023}, "run_times": ["structure search with the learned potential PET-MAD and D3 (78 atoms): 103 s on 16 vCPUs (AMD EPYC).", "r²SCAN+rVV10 relaxation of a slab in our DFT code, 3 runs (30 to 78 atoms): 34 to 177 s each on 16 vCPUs (AMD EPYC).", "r²SCAN+rVV10 single point of a slab in our DFT code, 3 runs (30 to 78 atoms): 31 to 130 s each on 16 vCPUs (AMD EPYC, Intel Xeon)."]}